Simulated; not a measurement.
{"formula": "LaCoO3", "space_group": "R-3c", "property": "lattice thermal conductivity", "of": {"temperature_K": 600}, "method": {"name": "the phonons' Boltzmann equation by relaxation times, with three-phonon and isotope scattering but none by spins, and wave-like tunnelling between branches, on forces from r²SCAN+U", "program": "The DFT code and phono3py 4.13, with our own scripts for the force constants", "known_error": "In our tests near 300 K, some in PBEsol, crystals that were too anharmonic for this method or had imaginary modes came out at 0.3 to 4 times the measured value."}, "notes": ["Those differ slightly, which adds to the error of any difference between the runs, and can by itself fail a check.", "The forces are those of the ferrimagnetic state that was calculated, at 0 K. Heat that the spins carry is left out, and so is their scattering of phonons. That scattering would lower the lattice's part, above all where the spins are disordered. In our test at 300 K, MnF₂, MnO and MnTe, and NiO and Fe₂O₃ with a U, came out at 0.7 to 1.4 times their measured conductivities, but Cr₂O₃ at 3.4 times.", "Wavevectors q are in the reciprocal axes of the conventional cell.", "The remaining notes are on the crystal's structure and ground state.", "In a compound of low-spin Fe, Co or Ni without moments, the gap in r²SCAN+U can be too wide as well as too narrow."], "caution": "Some of these results are doubtful; see the notes after them.", "structure": {"cell": {"a": 5.436, "c": 13.083}, "sites": [["La", "6a", 0, 0, 0.25], ["Co", "6b", 0, 0, 0], ["O", "18e", 0.4491, 0, 0.25]], "relaxed_in": "r²SCAN+U (U = 2.3 eV on Co)", "starting_structure": "a calculated one from the Materials Project"}, "values": {"conductivity_W_per_m_K": null}, "ground_state": {"method": "r²SCAN+U", "program": "dft", "energy_above_hull_meV_per_atom": 0, "magnetic_order": "none"}, "notes_on_the_results": {"notes": ["The conductivity isn't settled, since the fitted force constants give imaginary phonons, among them a long sound wave of 19i cm⁻¹ at q = (1/12, 1/12, 0) (in the Brillouin zone of R-3c), with 51% of its kinetic energy on O, 35% on La and 14% on Co, so the crystal may be unstable at 0 K in this method, though the error from the fit or the k-points can be as large in a soft mode.", "With the imaginary modes simply left out, phono3py gives 1.5 W/(m K) at 600 K, as a mean over directions, with principal values from 1.4 to 1.6. That is by relaxation times and tunnelling, and without four-phonon scattering. It may be far off, and counts as no value. In our test in DFT, five real crystals with modes of up to 110i cm⁻¹ came out at 0.3 to 1.9 times their measured conductivities.", "A separate calculation of its harmonic spectrum, by frozen waves, found no imaginary mode at its own wavevectors.", "The remaining notes are on the crystal's structure and ground state.", "It has no moments but a trace, of 0.08 μB. Its two spins still fill differently shaped orbitals. That is a mixture of low and high spin, which this method can give near a spin crossover, and which may not be real."]}, "run_times": {"this_property": ["Drawing of randomly displaced supercells: 2 s on 4 vCPUs (AMD EPYC).", "r²SCAN+U single point, 96 runs (spin-polarised): from 24 s (30 atoms, 18 k-points) to 3.3 min (50 atoms, 12 k-points) on 16 vCPUs (AMD EPYC), summing to 81 min.", "r²SCAN+U single point, 4 runs (spin-polarised): from 5.3 min (40 atoms, 12 k-points) to 15 min (50 atoms, 12 k-points) on 16 vCPUs (AMD EPYC), summing to 41 min.", "PBEsol+U single point, 3 runs (10 atoms): from 7 s (108 k-points, spin-polarised) to 8 s (8×8×8 k-mesh) on 4 vCPUs (AMD EPYC), summing to 22 s.", "PBEsol+U relaxation (10 atoms, 196 k-points, 5 steps): 7 s on 4 vCPUs (AMD EPYC).", "PBEsol+U single point with band energies, 2 runs (10 atoms, 7×7×7 k-mesh): 7 s (bands at 8 k-points) and 9 s (bands at 117 k-points) on 4 vCPUs (AMD EPYC).", "PBEsol+U DFPT permittivity and Born charges with their ground state (10 atoms, 6×6×6 k-mesh, 6×6×6 k-mesh for the field's response in a reduced basis, 10×10×10 k-mesh for the sum of the electric susceptibility): 49 s on 16 vCPUs (AMD EPYC).", "phono3py, harmonic phonons, after a fit of force constants to given forces (10 atoms, 1,215 q-points): 17 s on 16 vCPUs (AMD EPYC).", "phono3py, phonon Boltzmann transport by relaxation times with three-phonon scattering, after a fit of force constants to given forces (10 atoms, 1,215 q-points): 1.9 min on 16 vCPUs (AMD EPYC).", "Together these used 33 vCPU-hours."]}}